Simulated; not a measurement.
{"formula": "ZrRh3", "space_group": "Pm-3m", "property": "relaxed structure and ground state", "method": {"name": "r²SCAN+D3", "program": "dft", "in_general": "The crystal is relaxed with density functional theory in a plane-wave PAW code, using r²SCAN+D3, with spin. That is r²SCAN, a meta-GGA functional, with the D3(BJ) correction for dispersion forces. DFT starts from a learned potential's guess (PET-MAD or PET-OMat) where that lies near the starting structure, and from the starting structure too where the guess goes far. A few collinear magnetic orders are tried wherever a moment survives, and the relaxation keeps the starting symmetry unless such an order lowers it. All this is at 0 K, for perfectly ordered crystals, without zero-point energy, spin–orbit coupling or a Hubbard U. D3 adds an attraction between pairs of atoms, whose strength goes by their elements and their numbers of neighbours. It is used with Becke–Johnson damping and without its three-body term. D4 has one, but its pair terms differ too, since they depend on charges and have other fitted numbers. In the binding between layers, chains or molecules, that difference outweighed the triples in about half of 38 crystals that we compared. For some elements the pairs' strength can change abruptly with the number of neighbours, which put steps of up to 75 meV per atom in the energies of their measured crystals as we scaled the cells. Such steps turned up with Cr, Mn, Fe, Co, Ni, Ge, Mo, Tc, Ru, Pd, In, Sn, W, Re, Tl and Pb, though seldom with some of them."}, "values": {"volume_Å3_per_atom": 14.96, "density_g_per_cm3": 11.1, "formation_energy_eV_per_atom": -0.75, "band_gap_eV": 0.0, "magnetic_order": "none"}, "structure": {"cell": {"a": 3.911}, "sites": [["Zr", "1a", 0, 0, 0], ["Rh", "3c", 0, 0.5, 0.5]], "relaxed_in": "r²SCAN+D3", "starting_structure": "a measured one from the Crystallography Open Database", "before_relaxation": {"space_group": "Pm-3m", "cell": {"a": 3.92}, "sites": [["Zr", "1a", 0, 0, 0], ["Rh", "3c", 0, 0.5, 0.5]]}}, "measured": ["Measured at an unlisted temperature: a = 3.920 Å (Institute of Physics Conference Series 37, 85, 1978; COD 1539035). The relaxed volume is 0.7% smaller."], "notes_on_the_results": {"notes": ["Relaxed ZrRh₃: space group Pm-3m, 4 atoms in the primitive cell, 14.96 Å³ per atom, 11.10 g/cm³", "Neighbours: Zr has 12 Rh at 2.77 Å [cuboctahedron]. Rh has 4 Zr at 2.77 Å and 8 Rh at 2.77 Å [cuboctahedron]. The shortest Zr–Zr distance is 3.91 Å.", "Formation energy: −0.750 eV per atom, from ω-Zr (space group P6/mmm; r²SCAN+D3 puts this form 16 meV per atom lower than hcp Zr) and fcc Rh (space group Fm-3m).", "Magnetism: no moments. No lower state came from starting with parallel or opposed spins.", "Band gap (r²SCAN+D3): none, so it is a metal. The density of states at the Fermi level, averaged over about 0.1 eV, is 0.79 per eV per atom."]}, "run_times": {"this_calculation": ["r²SCAN+D3 single point, 11 runs: from 1 s (4 atoms, 9×9×9 k-mesh, light settings) to 28 s (8 atoms, 432 k-points, spin-polarised, light settings) on 4 vCPUs (AMD EPYC), summing to 89 s.", "r²SCAN+D3 relaxation, 2 runs (4 atoms): 10 s (686 k-points, 5 steps) and 16 s (3,456 k-points, 4 steps) on 4 vCPUs (AMD EPYC).", "r²SCAN+D3 single point with band energies (4 atoms, 686 k-points, bands at 140 k-points): 4 s on 4 vCPUs (AMD EPYC).", "s-dftd3, D3 dispersion energies at several volumes (4 atoms): 1 s on 4 vCPUs (AMD EPYC).", "Together these used 8.0 vCPU-minutes."]}}